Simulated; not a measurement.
{"material": "amorphous Sb₆₀Te₄₀", "family": "selector and phase-change alloys", "design": {"base": "Sb", "second": "Te", "second_percent": 40, "third": null, "third_percent": 0, "fourth": null, "fourth_percent": 0}, "nominal_atomic_percent": {"Sb": 60.0, "Te": 40.0}, "method": "One cell of this glass, which learned potentials quenched from the melt and DFT then relaxed. One cell's values scatter about the glass's. The melts were cooled under a load, which was chosen to bring six trial glasses near their measured densities. So fast a quench leaves more disorder than a real glass has, and the composition may really crystallise or unmix. VASP then calculated the cells in r²SCAN+rVV10 at one k-point, without spin. A cell counts as relaxed if no force is over 0.15 eV/Å. A learned potential proposes how the ions follow a strain or a field, and directions in which it slides are pinned. That can leave one cell's modulus a fifth too high. The moduli are Voigt's averages, an upper bound. Neighbours are counted within 0.4 Å of the sum of their covalent radii but not across four-membered rings, and their means are over the atoms. The mean bond length averages each kind of bond's median. The formation energy is from the elements' crystals and molecules, whose runs had their own cutoff and k-meshes, with no correction. The electrons' responses are plain r²SCAN's. The spectrum is of independent electrons on a finer mesh, with the empty bands raised by HSE06's shift. Tauc's line is fitted where α is 100,000 to 400,000 per cm. The index is at 1550 nm, from that spectrum alone. The index leaves out the defects' absorption, below the Tauc gap or under 0.25 eV in r²SCAN. A nearly gapless cell's index can be a fifth from the others'.", "check_against_measurements": {"summary": "Against measurements on chalcogenide films and glasses, this method's mean error, and its root-mean-square error in a change, were: density 3% low and 4% (32 cases, and 1 with no value); Young's modulus 14% low and 20% (32 cases); index 7% high and 11% (18 cases); dielectric constant κ 4% high and 24% (8 cases, and 2 with no value); Tauc gap 22% low and 29% (27 cases). Over amorphous materials of all sorts, they were 1% high and 2% for 50 bond lengths, and 1% high and 13% for 53 coordination numbers. Between like materials the Tauc gap did no better than predicting no change. There were too few cases to judge dielectric constant κ. No formation energy or thermal conductivity was compared.", "properties": {"density": {"bar": "met", "least_change_taken_as_resolved": "10%"}, "Young's modulus": {"bar": "missed, with an error in a change of 20%, against a bar of 13% and 44% for predicting no change", "least_change_taken_as_resolved": "22%"}, "refractive index": {"bar": "missed, with an error in a change of 11%, against a bar of 3.5% and 22% for predicting no change", "least_change_taken_as_resolved": "13%"}, "mean bond length": {"bar": "missed, with an error in a change of 2.7% among films, against a bar of 2% and 22% for predicting no change", "least_change_taken_as_resolved": "4%"}, "mean coordination number": {"bar": "missed, with an error in a change of 13% (15% among films), against a bar of 10% and 69% for predicting no change", "least_change_taken_as_resolved": "17%"}}, "failed": {"Tauc gap, between like materials": "an error in a change of 29%, against a bar of 9% and 24% for predicting no change"}}, "atoms_in_the_cell": {"Sb": 60, "Te": 40}, "density_g_per_cm3": 5.967, "youngs_modulus_gpa": 21.404, "mean_coordination": 2.8, "mean_bond_length_angstrom": 2.9, "formation_energy_ev_per_atom": 0.054, "bulk_modulus_gpa": 17.31, "shear_modulus_gpa": 8.271, "failures": [], "structure_from_the_learned_potential": {"cubic_cell_side_angstrom": 14.851, "positions_angstrom": {"Sb": [[0.365, 0.551, 4.022], [7.327, 11.942, 12.895], [9.286, 8.898, 3.758], [2.652, 10.097, 10.987], [14.747, 10.545, 6.674], [11.183, 10.496, 8.407], [13.626, 13.194, 14.514], [5.819, 1.188, 8.898], [6.294, 6.496, 13.241], [5.922, 13.486, 10.211], [0.833, 7.221, 0.353], [1.433, 14.552, 8.229], [7.002, 6.236, 9.312], [12.273, 0.975, 9.543], [4.283, 2.817, 10.74], [0.185, 7.037, 9.278], [4.415, 11.407, 2.658], [4.615, 0.233, 13.095], [3.54, 0.986, 0.834], [8.853, 13.956, 14.412], [10.644, 4.182, 11.648], [0.805, 4.062, 1.657], [13.108, 9.965, 2.537], [6.031, 2.456, 0.925], [9.86, 6.341, 6.969], [1.764, 2.715, 14.186], [2.2, 8.531, 4.496], [1.471, 11.331, 2.935], [12.325, 8.348, 13.189], [13.523, 12.337, 8.594], [11.777, 5.94, 3.259], [13.315, 3.296, 11.004], [7.788, 1.435, 13.082], [9.177, 12.656, 4.928], [8.69, 9.938, 14.503], [13.203, 4.925, 8.605], [3.193, 12.709, 9.903], [1.262, 5.489, 11.492], [8.729, 0.253, 10.633], [10.989, 14.527, 3.642], [8.815, 2.682, 3.341], [11.588, 10.193, 5.111], [3.884, 11.656, 6.767], [3.145, 8.28, 1.755], [2.332, 2.681, 3.671], [0.843, 4.776, 5.104], [2.083, 13.919, 12.249], [6.95, 12.448, 7.675], [7.143, 14.661, 5.577], [1.483, 12.714, 5.475], [12.956, 8.747, 10.31], [9.353, 10.571, 10.756], [3.925, 4.284, 8.19], [4.163, 5.671, 2.472], [5.176, 12.727, 14.65], [13.304, 2.38, 2.123], [11.281, 14.589, 11.97], [6.867, 7.073, 2.314], [9.869, 2.589, 9.354], [0.831, 3.655, 7.737]], "Te": [[4.224, 6.779, 9.505], [6.68, 4.328, 7.248], [4.55, 13.755, 4.164], [12.286, 7.514, 6.08], [14.595, 9.718, 14.283], [2.262, 9.487, 7.905], [11.246, 11.084, 12.967], [14.027, 1.192, 13.998], [6.798, 9.685, 9.07], [4.405, 4.643, 14.521], [3.45, 6.182, 5.479], [11.073, 8.366, 1.323], [8.984, 5.414, 4.06], [14.302, 1.376, 6.741], [9.002, 8.116, 12.281], [8.006, 11.237, 2.745], [9.532, 1.607, 5.849], [2.715, 7.408, 12.908], [12.943, 13.307, 5.268], [5.922, 8.92, 0.281], [5.523, 9.637, 11.548], [1.535, 1.494, 10.487], [9.73, 13.086, 8.128], [8.223, 5.613, 0.305], [14.488, 7.463, 3.23], [11.579, 4.408, 0.875], [0.98, 13.717, 1.471], [14.556, 11.209, 10.978], [2.847, 11.277, 13.756], [3.737, 0.931, 6.983], [7.27, 14.461, 1.823], [4.952, 9.729, 4.945], [11.463, 12.599, 1.437], [12.727, 3.627, 4.717], [5.998, 2.923, 3.756], [7.058, 4.21, 11.365], [10.629, 1.995, 13.626], [8.068, 8.463, 6.431], [10.671, 6.708, 9.746], [13.887, 5.481, 13.225]]}}, "structure_relaxed_by_dft": {"cubic_cell_side_angstrom": 15.116, "positions_angstrom": {"Sb": [[0.701, 0.406, 4.507], [7.324, 12.042, 13.095], [9.51, 9.144, 3.848], [2.61, 10.298, 11.158], [15.017, 10.37, 7.069], [11.337, 10.592, 8.643], [14.216, 13.662, 14.853], [5.805, 1.217, 9.034], [6.369, 6.802, 13.554], [6.14, 13.755, 10.299], [0.97, 7.31, 0.243], [1.49, 14.725, 8.548], [7.169, 6.337, 9.398], [12.181, 1.275, 9.381], [4.453, 2.977, 10.917], [0.192, 7.024, 9.605], [4.281, 11.498, 2.677], [4.687, 0.148, 13.421], [3.772, 1.132, 0.852], [8.952, 14.157, 14.333], [10.899, 4.397, 11.855], [0.737, 4.177, 1.635], [13.324, 9.953, 2.56], [6.333, 2.528, 0.948], [10.057, 6.549, 7.226], [1.981, 2.9, 14.495], [1.992, 8.675, 4.4], [1.302, 11.51, 3.047], [12.543, 8.436, 13.451], [13.766, 12.351, 8.843], [11.867, 5.873, 3.357], [13.446, 3.369, 10.957], [7.923, 1.446, 13.151], [9.648, 13.037, 4.826], [8.9, 10.189, 14.763], [13.491, 5.03, 8.6], [3.337, 12.925, 10.202], [1.027, 5.361, 11.824], [8.83, 0.547, 10.582], [11.295, 14.974, 3.264], [9.011, 2.761, 3.608], [11.884, 10.208, 5.193], [3.949, 12.165, 6.546], [3.22, 8.437, 1.774], [2.136, 2.878, 3.741], [0.757, 4.899, 5.275], [2.174, 14.119, 12.555], [7.291, 12.745, 7.761], [7.49, 14.865, 5.628], [1.201, 12.586, 5.693], [13.182, 8.741, 10.549], [9.479, 10.671, 10.978], [4.004, 4.494, 8.392], [4.295, 5.861, 2.58], [5.183, 12.832, 14.884], [13.566, 2.422, 2.154], [11.384, 14.96, 11.768], [7.02, 7.232, 2.363], [9.863, 3.03, 9.498], [0.873, 3.708, 7.907]], "Te": [[4.447, 7.011, 9.655], [6.628, 4.458, 7.318], [4.539, 13.872, 4.184], [12.49, 7.536, 6.12], [14.833, 9.758, 14.555], [2.428, 9.763, 8.156], [11.401, 11.176, 13.279], [14.358, 1.328, 14.297], [7.006, 9.744, 9.331], [4.514, 4.834, 14.989], [3.224, 6.475, 5.684], [11.175, 8.382, 1.417], [9.103, 5.486, 4.295], [14.641, 1.39, 7.029], [9.132, 8.29, 12.648], [8.314, 11.529, 2.854], [9.706, 1.575, 6.1], [2.694, 7.346, 13.005], [13.29, 14.008, 5.002], [6.109, 9.047, 0.308], [5.535, 9.798, 11.726], [1.547, 1.309, 10.777], [10.036, 13.175, 8.402], [8.266, 5.724, 0.337], [14.688, 7.487, 3.192], [11.656, 4.189, 1.021], [1.187, 14.022, 1.663], [14.805, 11.36, 11.243], [2.921, 11.357, 14.03], [3.707, 0.852, 7.17], [7.531, 14.795, 1.552], [4.818, 9.934, 5.004], [11.851, 13.066, 1.219], [12.918, 3.58, 4.797], [6.157, 2.811, 3.776], [7.031, 4.336, 11.529], [10.776, 1.982, 13.618], [8.418, 8.774, 6.696], [10.903, 6.919, 10.01], [14.023, 5.497, 13.655]]}}, "run_times": ["melt and quench on a learned NEP in LAMMPS, and an anneal on PET-MAD-S 1.6, 6 runs (100 atoms): 1,214 to 1,377 s each on 4 vCPUs (AMD EPYC).", "r²SCAN+rVV10 relaxation in VASP, 6 runs (100 atoms): 715 to 1,562 s each on 16 vCPUs (AMD EPYC, Intel Xeon).", "r²SCAN response to a field in VASP, with no result, 3 runs: 63 to 84 s each on 16 vCPUs (AMD EPYC, Intel Xeon).", "r²SCAN+rVV10 elastic constants in VASP, 6 runs (100 atoms): 934 to 1,806 s each on 16 vCPUs (AMD EPYC, Intel Xeon).", "HSE06 levels in VASP, 4 runs (100 atoms): 177 to 224 s each on 16 vCPUs (AMD EPYC, Intel Xeon).", "r²SCAN optical spectrum in VASP, 4 runs (100 atoms): 425 to 748 s each on 16 vCPUs (AMD EPYC, Intel Xeon).", "r²SCAN response to a field in VASP (100 atoms): 3,913 s on 16 vCPUs (Intel Xeon)."]}